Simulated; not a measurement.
{"formula": "C8H23AgN2O5", "space_group": "P-1", "property": "electric field gradients and quadrupole couplings", "method": {"name": "r²SCAN+rVV10", "program": "dft", "known_error": "In our tests on 74 crystals, 83 quadrupole couplings of various elements lay typically 10% from the measured ones, and within 25% four times in five, though small ones can be far off."}, "notes": ["The gradients are for atoms at rest. Vzz is the tensor's principal value of largest size. A coupling is the size of eQVzz/h, for the isotope's tabulated quadrupole moment Q (Stone, IAEA, INDC(NDS)-0833, 2021). A site's number counts its element's sites in the structure's order.", "Our tests had no ²H, and no ¹⁴N in a molecule. Where water or a CH₃, NH₃ or NH₄ group turns, a measured coupling is an average, and can be far smaller.", "The remaining notes are on the crystal's structure and ground state.", "r²SCAN+rVV10 puts Cu's and Ag's filled d levels too high, so such a compound's gap is typically 0.6 to 1.1 eV too narrow, and can close."], "caution": "Some of these results are doubtful; see the notes after them.", "structure": {"cell": {"a": 5.906, "b": 9.642, "c": 11.966, "alpha": 105.85, "beta": 97.89, "gamma": 99.66}, "sites": [["Ag", "2i", 0.0554, 0.1899, 0.2537], ["C", "2i", 0.1077, 0.9322, 0.401], ["C", "2i", 0.1362, 0.0365, 0.6216], ["C", "2i", 0.1634, 0.9077, 0.5213], ["C", "2i", 0.2716, 0.5298, 0.4651], ["C", "2i", 0.3913, 0.6657, 0.1126], ["C", "2i", 0.4214, 0.4834, 0.3737], ["C", "2i", 0.4184, 0.6102, 0.5879], ["C", "2i", 0.4522, 0.3057, 0.972], ["O", "2i", 0.1038, 0.853, 0.9725], ["O", "2i", 0.1129, 0.4471, 0.7886], ["O", "2i", 0.234, 0.2863, 0.9401], ["O", "2i", 0.3898, 0.0625, 0.1604], ["O", "2i", 0.4509, 0.7004, 0.9282], ["N", "2i", 0.1756, 1.0025, 0.7346], ["N", "2i", 0.2661, 0.4, 0.2592], ["H", "2i", 0.0274, 0.2019, 0.0035], ["H", "2i", 0.0435, 0.8084, 0.5234], ["H", "2i", 0.1221, 0.8356, 0.3309], ["H", "2i", 0.1385, 0.3819, 0.8368], ["H", "2i", 0.1616, 0.0907, 0.8016], ["H", "2i", 0.1552, 0.4291, 0.4668], ["H", "2i", 0.1554, 0.4632, 0.2361], ["H", "2i", 0.2251, 0.5386, 0.8327], ["H", "2i", 0.1585, 0.5973, 0.436], ["H", "2i", 0.2092, 0.7856, 0.9523], ["H", "2i", 0.2338, 0.027, 0.3958], ["H", "2i", 0.2655, 0.1357, 0.6263], ["H", "2i", 0.2344, 0.5811, 0.0662], ["H", "2i", 0.3405, 0.888, 0.5371], ["H", "2i", 0.2795, 0.9896, 0.0919], ["H", "2i", 0.3415, 0.9864, 0.7557], ["H", "2i", 0.3054, 0.6402, 0.6521], ["H", "2i", 0.3617, 0.3752, 0.1943], ["H", "2i", 0.3337, 0.7676, 0.1508], ["H", "2i", 0.4449, 0.1437, 0.1304], ["H", "2i", 0.4703, 0.286, 0.4117], ["H", "2i", 0.484, 0.6348, 0.184], ["H", "2i", 0.4682, 0.4172, 0.6347]], "relaxed_in": "r²SCAN+rVV10", "starting_structure": "a measured one from the Crystallography Open Database"}, "values": {"sites": {"Ag": {"Vzz_1e21_V_per_m2": -21.7, "asymmetry": 0.21}, "C1": {"Vzz_1e21_V_per_m2": -0.48, "asymmetry": 0.24}, "C2": {"Vzz_1e21_V_per_m2": 2.35, "asymmetry": 0.06}, "C3": {"Vzz_1e21_V_per_m2": -0.38, "asymmetry": 0.32}, "C4": {"Vzz_1e21_V_per_m2": -0.46, "asymmetry": 0.33}, "C5": {"Vzz_1e21_V_per_m2": 0.72, "asymmetry": 0.63}, "C6": {"Vzz_1e21_V_per_m2": 2.4, "asymmetry": 0.06}, "C7": {"Vzz_1e21_V_per_m2": -0.41, "asymmetry": 0.37}, "C8": {"Vzz_1e21_V_per_m2": 4.18, "asymmetry": 0.37}, "O1": {"Vzz_1e21_V_per_m2": -11.6, "asymmetry": 0.97, "isotope": "17O", "quadrupole_coupling_size_MHz": 7.16, "highest_NQR_line_MHz": 1.9}, "O2": {"Vzz_1e21_V_per_m2": -13.6, "asymmetry": 0.83, "isotope": "17O", "quadrupole_coupling_size_MHz": 8.41, "highest_NQR_line_MHz": 2.29}, "O3": {"Vzz_1e21_V_per_m2": -12.9, "asymmetry": 0.49, "isotope": "17O", "quadrupole_coupling_size_MHz": 7.97, "highest_NQR_line_MHz": 2.29}, "O4": {"Vzz_1e21_V_per_m2": -12.6, "asymmetry": 0.86, "isotope": "17O", "quadrupole_coupling_size_MHz": 7.83, "highest_NQR_line_MHz": 2.12}, "O5": {"Vzz_1e21_V_per_m2": -12.5, "asymmetry": 0.63, "isotope": "17O", "quadrupole_coupling_size_MHz": 7.71, "highest_NQR_line_MHz": 2.17}, "N1": {"Vzz_1e21_V_per_m2": -5.69, "asymmetry": 0.48, "Vzz_axis": "at 68° to the line to its nearest atom, an H", "isotope": "14N", "quadrupole_coupling_size_MHz": 2.81, "highest_NQR_line_MHz": 2.45}, "N2": {"Vzz_1e21_V_per_m2": -5.53, "asymmetry": 0.5, "Vzz_axis": "at 65° to the line to its nearest atom, an H", "isotope": "14N", "quadrupole_coupling_size_MHz": 2.74, "highest_NQR_line_MHz": 2.39}, "H1": {"Vzz_1e21_V_per_m2": 3.23, "asymmetry": 0.11, "isotope": "2H", "quadrupole_coupling_size_MHz": 0.223, "highest_NQR_line_MHz": 0.173}, "H2": {"Vzz_1e21_V_per_m2": 2.65, "asymmetry": 0.02, "isotope": "2H", "quadrupole_coupling_size_MHz": 0.183, "highest_NQR_line_MHz": 0.138}, "H3": {"Vzz_1e21_V_per_m2": 2.72, "asymmetry": 0.03, "isotope": "2H", "quadrupole_coupling_size_MHz": 0.188, "highest_NQR_line_MHz": 0.143}, "H4": {"Vzz_1e21_V_per_m2": 3.53, "asymmetry": 0.13, "isotope": "2H", "quadrupole_coupling_size_MHz": 0.244, "highest_NQR_line_MHz": 0.191}, "H5": {"Vzz_1e21_V_per_m2": 3.3, "asymmetry": 0.11, "isotope": "2H", "quadrupole_coupling_size_MHz": 0.228, "highest_NQR_line_MHz": 0.177}, "H6": {"Vzz_1e21_V_per_m2": 2.68, "asymmetry": 0.02, "isotope": "2H", "quadrupole_coupling_size_MHz": 0.185, "highest_NQR_line_MHz": 0.14}, "H7": {"Vzz_1e21_V_per_m2": 3.03, "asymmetry": 0.11, "isotope": "2H", "quadrupole_coupling_size_MHz": 0.209, "highest_NQR_line_MHz": 0.163}, "H8": {"Vzz_1e21_V_per_m2": 3.73, "asymmetry": 0.12, "isotope": "2H", "quadrupole_coupling_size_MHz": 0.258, "highest_NQR_line_MHz": 0.201}, "H9": {"Vzz_1e21_V_per_m2": 2.73, "asymmetry": 0.03, "isotope": "2H", "quadrupole_coupling_size_MHz": 0.189, "highest_NQR_line_MHz": 0.143}, "H10": {"Vzz_1e21_V_per_m2": 3.47, "asymmetry": 0.09, "isotope": "2H", "quadrupole_coupling_size_MHz": 0.24, "highest_NQR_line_MHz": 0.186}, "H11": {"Vzz_1e21_V_per_m2": 2.66, "asymmetry": 0.03, "isotope": "2H", "quadrupole_coupling_size_MHz": 0.184, "highest_NQR_line_MHz": 0.139}, "H12": {"Vzz_1e21_V_per_m2": 2.58, "asymmetry": 0.04, "isotope": "2H", "quadrupole_coupling_size_MHz": 0.179, "highest_NQR_line_MHz": 0.136}, "H13": {"Vzz_1e21_V_per_m2": 2.79, "asymmetry": 0.03, "isotope": "2H", "quadrupole_coupling_size_MHz": 0.193, "highest_NQR_line_MHz": 0.146}, "H14": {"Vzz_1e21_V_per_m2": 2.75, "asymmetry": 0.02, "isotope": "2H", "quadrupole_coupling_size_MHz": 0.19, "highest_NQR_line_MHz": 0.144}, "H15": {"Vzz_1e21_V_per_m2": 3.14, "asymmetry": 0.13, "isotope": "2H", "quadrupole_coupling_size_MHz": 0.217, "highest_NQR_line_MHz": 0.17}, "H16": {"Vzz_1e21_V_per_m2": 3.02, "asymmetry": 0.1, "isotope": "2H", "quadrupole_coupling_size_MHz": 0.208, "highest_NQR_line_MHz": 0.161}, "H17": {"Vzz_1e21_V_per_m2": 2.69, "asymmetry": 0.03, "isotope": "2H", "quadrupole_coupling_size_MHz": 0.186, "highest_NQR_line_MHz": 0.141}, "H18": {"Vzz_1e21_V_per_m2": 3.19, "asymmetry": 0.1, "isotope": "2H", "quadrupole_coupling_size_MHz": 0.22, "highest_NQR_line_MHz": 0.171}, "H19": {"Vzz_1e21_V_per_m2": 2.77, "asymmetry": 0.03, "isotope": "2H", "quadrupole_coupling_size_MHz": 0.191, "highest_NQR_line_MHz": 0.145}, "H20": {"Vzz_1e21_V_per_m2": 3.76, "asymmetry": 0.11, "isotope": "2H", "quadrupole_coupling_size_MHz": 0.26, "highest_NQR_line_MHz": 0.202}, "H21": {"Vzz_1e21_V_per_m2": 2.66, "asymmetry": 0.03, "isotope": "2H", "quadrupole_coupling_size_MHz": 0.184, "highest_NQR_line_MHz": 0.139}, "H22": {"Vzz_1e21_V_per_m2": 2.81, "asymmetry": 0.03, "isotope": "2H", "quadrupole_coupling_size_MHz": 0.194, "highest_NQR_line_MHz": 0.147}, "H23": {"Vzz_1e21_V_per_m2": 2.58, "asymmetry": 0.05, "isotope": "2H", "quadrupole_coupling_size_MHz": 0.178, "highest_NQR_line_MHz": 0.136}}}, "ground_state": {"method": "r²SCAN+rVV10", "program": "dft", "energy_above_hull_meV_per_atom": 72, "magnetic_order": "none"}, "notes_on_the_results": {"notes": ["By Löwdin's projections, N1's p orbital along the axis of Vzz holds 1.66 electrons, and the two across it 1.29 each on average; N2's p orbital along the axis of Vzz holds 1.66 electrons, and the two across it 1.29 each on average. These counts move charge from anions to cations, so they compare only between sites with like neighbours, and to about 0.03 electron. In our tests such counts followed large changes of a gradient, but not always those of about 10%.", "Where the asymmetry is near 1, Vzz's sign and axis say little.", "The remaining notes are on the crystal's structure and ground state.", "Its volume ends 8% smaller than in the measured structure from which it began. The calculation leaves out thermal and zero-point expansion."]}, "run_times": {"this_property": ["r²SCAN+rVV10 single point with electric field gradients (78 atoms, 72 k-points): 39 s on 16 vCPUs (AMD EPYC).", "r²SCAN+rVV10 single point (78 atoms, 72 k-points): 57 s on 16 vCPUs (AMD EPYC).", "Together these used 26 vCPU-minutes."]}}